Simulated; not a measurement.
{"formula": "Cr2P", "space_group": "P-62m", "property": "magnetic ground state among collinear orders", "method": {"name": "r²SCAN", "program": "dft", "known_error": "On metals of V to Ni other than oxides and halides in our tests, it told rightly whether a magnet has a net moment or is an antiferromagnet in 82 of 96, made strong magnets' net moments 14% too large on average, and gave moments to 13 of 22 that have no magnetic order. Its competing phases and elements may have used one too. Put on one zero, their energies agreed within 0.13 meV per atom in nine of ten, but about one magnetic run in fifty ended in another state."}, "notes": ["The moments are spins alone, and a site's is that within a sphere whose radius is about 0.4 of its atom's shortest bond.", "A label such as Cr1 counts that element's sites, in the structure's order.", "The polarisation is averaged over about 0.1 eV.", "Moments that are too large can reverse the polarisation's sign, as they do in iron.", "In our tests r²SCAN made most magnetic metals' net moments too large, a few by over half. A weak moment can be several times too large, and even a large one may not be real.", "r²SCAN's large moments on Cr made several metals' volumes over 5% too large in our tests."], "caution": "Some of these results are doubtful; see the notes after them.", "values": {"magnetic_order": "ferrimagnetic", "kind_of_order_is_decided_in_this_method": true, "net_moment_μB_per_formula_unit": 0.96, "magnetisation_T": 0.28, "site_moments_μB": {"Cr1": 3.06, "Cr2": -2.11, "P1": 0.05, "P2": -0.04}, "spin_polarisation_at_fermi_level_percent": 57, "list_of_orders": [{"order": "the ground state's order (spins opposed in none of the Cr2–Cr2 pairs at 2.71 Å, all of the Cr1–Cr2 pairs at 2.80 Å, all at 2.81 Å and none of the Cr1–Cr1 pairs at 3.52 Å)", "energy_meV_per_magnetic_atom": 0}, {"order": "spins opposed in none of the Cr2–Cr2 pairs at 2.71 Å, all of the Cr1–Cr2 pairs at 2.80 Å, 1/3 at 2.81 Å and none of the Cr1–Cr1 pairs at 3.52 Å", "energy_meV_per_magnetic_atom": 52}, {"order": "spins opposed in none of the Cr2–Cr2 pairs at 2.71 Å, 5/6 of the Cr1–Cr2 pairs at 2.80 Å, 5/6 at 2.81 Å and 1/3 of the Cr1–Cr1 pairs at 3.52 Å", "energy_meV_per_magnetic_atom": 53}, {"order": "spins opposed in all of the Cr2–Cr2 pairs at 2.71 Å, half of the Cr1–Cr2 pairs at 2.80 Å, half at 2.81 Å and 1/3 of the Cr1–Cr1 pairs at 3.52 Å (2.2 to 2.9 μB on only 5/6 of the Cr)", "energy_meV_per_magnetic_atom": 134}]}, "structure": {"cell": {"a": 6.233, "c": 3.529}, "sites": [["Cr", "3f", 0.3976, 0, 0], ["Cr", "3g", 0.7491, 0, 0.5], ["P", "1a", 0, 0, 0], ["P", "2d", "1/3", "2/3", 0.5]], "relaxed_in": "r²SCAN", "starting_structure": "a measured one from the Crystallography Open Database"}, "ground_state": {"method": "r²SCAN", "program": "dft", "energy_above_hull_meV_per_atom": 0}, "notes_on_the_results": {"notes": ["By their coarse meshes of k-points, the list's energies can be several meV off.", "The crystal's relaxation moved far from the starting structure.", "Its volume ends 9% larger than in the measured structure from which it began, which is beyond the usual error.", "The crystal's relaxation began in space group Imm2 with 18 atoms in the primitive cell, and ended within 0.03 Å of the higher symmetry of space group P-62m.", "Spins are parallel out to 2.71 Å, and opposed in all of the Cr1–Cr2 pairs at 2.80 Å and in all at 2.81 Å.", "This is the lowest state found from 77 collinear starts. The list's distances and energies, per Cr, are from rougher runs with fewer k-points, on the structure relaxed from parallel spins. Some spins of a parallel start turned over by themselves, so there is no relaxed parallel state to compare with. The list leaves out further states, from +82 up."]}}